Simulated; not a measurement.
{"subject": "Diffusion of one Ru adatom on Nb(110)", "series": ["Adatoms on Nb(110), in which the adatom changes", "Ru adatoms on metals' bcc (110) faces, in which the substrate's metal changes"], "substrate": "The cell has Nb₆₄ and one adatom, in 11.41 × 11.41 Å at 109°, and is 22.5 Å high. It was cut from the bcc crystal (a = 3.294 Å in r²SCAN+rVV10), with close-packed rows along x, and its lowest 32 atoms are held. The clean slab was relaxed in each semilocal method, also from one random shake, which found nothing lower by over 0.02 eV. No other reconstruction was tried, whatever the real face does.", "method": {"r²SCAN+rVV10": "Plane-wave PAW in the DFT code, with a cutoff of 450 eV (the middle of a smooth one), 3 × 3 k-points centred on Γ, Gaussian smearing of 0.15 eV extrapolated to zero, and a dipole correction. Sites and saddles were run without spin, unless a test of each found a lower magnetic state. Each site and saddle is converged to 0.03 eV/Å on DFT's own forces, and each saddle's DFT curvature along its path is negative or nearly zero, unless a doubt says otherwise. Forces had an SCF tolerance of 1e-6 eV an atom, which is looser than the default. Each energy had the default, and the program's search for lower electronic states.", "PBEsol": "Converged in the same way at its own lattice constant (-0.7%), with a cutoff of 420 eV. Its points began at r²SCAN+rVV10's, and it had no search of its own for other sites or paths.", "RPBE": "Converged in the same way at its own lattice constant (+1.1%), with a cutoff of 420 eV. Its points began at r²SCAN+rVV10's, and it had no search of its own for other sites or paths.", "search": "The learned potential PET-MAD-S v1.6.0 and then PET-OMAD-S v1.0.0, corrected to this case's 11 r²SCAN+rVV10 points, proposed the structures. From 6 unlike places it found 1 site and traced 2 paths between sites, and 1 exchange with one surface atom, of which DFT followed the lowest if it came within about 0.6 eV of the hops. Every energy here is DFT's, but which sites a saddle joins, and the stability of each point in other directions, rest on that corrected potential. An exchange that DFT didn't follow can still end far below the adatom's lowest site.", "left_out": "The energies have no zero-point or thermal part, and no spin–orbit coupling. The cell is neutral, and the surface has no defects but those named."}, "known_errors": ["Against 87 measured barriers on flat faces, mostly of metals, r²SCAN+rVV10's median error is 26% (0.08 eV), more often too high than too low, which misses our mark of 20%. Between cases that share an adatom or a substrate and differ by over 0.1 eV, it has the right order in 169 of 186 pairs, with a mean error of 47% of the mean difference. The measurements have errors too, and those of different laboratories sometimes differ severalfold. On the 67 that all three have, the median errors are 25% in r²SCAN+rVV10, 26% in PBEsol and 19% in RPBE.", "Against 26 measured adsorption energies of metal atoms, nearly all on metals, r²SCAN+rVV10's median error is 26% (0.53 eV; always guessing the measured median gives 15%), and it binds too strongly in 21. That misses our mark of 10%.", "A harder search from other starts, begun on another potential, was made for 24 random cases of this sort. It changed none of 31 barriers by over 0.03 eV, and 2 more had a value in only one of the searches. Rearranged structures are only met by chance, and it met one over 0.1 eV below the usual search's lowest in 1 of those cases. In one its lowest site was 1.6 eV (20%) higher.", "In 15 random cases on flat metals, two more layers with a finer k-mesh and more vacuum changed barriers by a mean of 0.01 eV (2% of their mean size) and at most 0.03 eV, and adsorption energies by a mean of 0.04 eV (1% or less of their mean size) and at most 0.14 eV. In 1 case the larger cell gave no barrier. In one more the two cells' lowest sites were unlike structures, 2.8 eV apart.", "In 11 random cases on flat metals, a wider cell changed barriers by a mean of 0.01 eV (3% of their mean size) and at most 0.07 eV, and adsorption energies by a mean of 0.04 eV (1% of their mean size) and at most 0.11 eV. In one more the two cells' lowest sites were unlike structures, 1.1 eV apart."], "meanings": "An adsorption energy is from the clean slab and the free atom, and is negative where the atom binds. A barrier for hopping is the highest saddle on the lowest route that was found from the adatom's lowest site to a copy of it, less that site's energy. A structure counts as rearranged, and not as a site, if an atom of the slab has left its place, or if the adatom lies over 2 Å below where it would touch the slab from above (by covalent radii).", "energies_eV": {"barrier for hopping, in the easiest direction": {"r²SCAN+rVV10": 0.491, "PBEsol": 0.514, "RPBE": 0.476}, "adsorption energy": {"r²SCAN+rVV10": -6.257, "PBEsol": -7.144, "RPBE": -5.822}}, "agreement_between_methods": ["The barrier for hopping spans 0.038 eV among these 3 methods, or 8% of their mean size.", "The adsorption energy spans 1.322 eV among these 3 methods, or 21% of their mean size.", "They agree on the sign of each energy that more than one of them gives."], "rates_per_second": {"about": "At 25, 100, 250 and 400 °C, for crossing one copy of that saddle from the site that its barrier counts from, by transition-state theory with no tunnelling or recrossing. Every method takes r²SCAN+rVV10's prefactors, which treat the adatom alone, on a held slab, as a quantum harmonic oscillator. The prefactors haven't been checked against measurements, and an error of 0.1 eV in a barrier changes a rate 49-fold at 25 °C and 5.6-fold at 400 °C.", "hopping, in the easiest direction": {"prefactor": "1.3e12, 1.3e12, 1.3e12, 1.3e12 (from vibrations of 1.3, 3.8 and 6.6 THz at the site, and 3.6 and 6.6 THz across the saddle)", "r²SCAN+rVV10": "6.8e3, 3.1e5, 2.5e7, 2.8e8", "PBEsol": "2.8e3, 1.5e5, 1.5e7, 1.9e8", "RPBE": "1.2e4, 5.0e5, 3.5e7, 3.7e8", "fastest_over_slowest": "4.4, 3.3, 2.3, 1.9"}}, "routes_in_r²SCAN+rVV10": {"barrier for hopping, in the easiest direction": "Routes of this height span the whole plane. On the corrected potential one of them has 1 move, of 2.9 Å, and advances by (2.9, 0.0) Å."}, "sites_and_saddles_in_r²SCAN+rVV10": {"lowest site": {"place": "a long bridge (the lattice's own site)", "nearest_neighbours_A": "2 Nb at 2.38, 1 Nb at 2.84, 1 Nb at 2.85", "height_over_the_clean_slab's_outermost_atom_A": 1.69, "most_displaced_atom_of_the_slab": "Nb, by 0.11 Å", "adatom's_Bader_charge_e": -0.93, "adatom's_Hirshfeld_moment_muB": 0.0, "change_in_the_work_function_eV": -0.19, "atoms_around_the_adatom_A": "Ru 0.00 0.00 0.00; Nb 0.94 1.34 -1.73; Nb -0.95 -1.34 -1.73; Nb 1.92 -1.36 -1.59; Nb -1.93 1.36 -1.59; Nb 0.00 0.00 -3.99"}, "saddle of the hop": {"energy_over_the_lowest_site_eV": 0.491, "place": "a short bridge", "nearest_neighbours_A": "2 Nb at 2.34", "height_over_the_clean_slab's_outermost_atom_A": 1.74, "most_displaced_atom_of_the_slab": "Nb, by 0.17 Å", "adatom's_Bader_charge_e": -0.88, "adatom's_Hirshfeld_moment_muB": 0.0, "change_in_the_work_function_eV": -0.18, "adatom's_rough_share_of_the_motion_along_the_path": 0.91, "atoms_around_the_adatom_A": "Ru 0.00 0.00 0.00; Nb 0.56 -1.43 -1.77; Nb -0.56 1.43 -1.77; Nb 2.27 1.27 -1.64; Nb -2.27 -1.27 -1.64; Nb 3.41 -1.39 -1.72; Nb -3.42 1.40 -1.72"}}, "clean_surface": {"work_function_eV": {"r²SCAN+rVV10": 4.67, "PBEsol": 4.6, "RPBE": 4.35}, "top_layer's_d_band_centre_from_the_Fermi_level_eV": {"r²SCAN+rVV10": {"Nb": 0.98}}}, "free_atom": {"moment_muB": {"r²SCAN+rVV10": 4.0, "PBEsol": 4.0, "RPBE": 4.0}}, "run_times": ["r²SCAN+rVV10 relaxation of a bulk metal in the DFT code (1 atoms): 10 s on 8 vCPUs (AMD EPYC).", "r²SCAN+rVV10 relaxation of a clean slab (64 atoms): 424 s on 16 vCPUs (AMD EPYC).", "search for sites and paths on the learned potential PET-MAD-S v1.6.0 (65 atoms): 205 s on 8 vCPUs (AMD EPYC).", "r²SCAN+rVV10 single points that steer the search in the DFT code, 4 runs (65 atoms): 30 to 474 s each on 16 vCPUs (AMD EPYC, Intel Xeon).", "search for sites and paths on the learned potential PET-OMAD-S v1.0.0, corrected to the DFT points so far, 3 runs (65 atoms): 64 to 306 s each on 8 vCPUs (AMD EPYC, Intel Xeon).", "r²SCAN+rVV10 points that settle a minimum, and its search for lower states, in the DFT code (65 atoms): 755 s on 16 vCPUs (Intel Xeon).", "r²SCAN+rVV10 points that settle a saddle, and its search for lower states, in the DFT code (65 atoms): 1,893 s on 16 vCPUs (Intel Xeon).", "r²SCAN+rVV10 single point of a clean slab, with the search for lower states, in the DFT code (64 atoms): 1,320 s on 16 vCPUs (Intel Xeon).", "r²SCAN+rVV10 states of a free atom in the DFT code (1 atoms): 40 s on 8 vCPUs (AMD EPYC).", "r²SCAN+rVV10 single points for the adatom's vibrations in the DFT code, 2 runs (65 atoms): 252 to 385 s each on 16 vCPUs (Intel Xeon).", "PBEsol relaxation of a bulk metal in the DFT code (1 atoms): 8 s on 8 vCPUs (AMD EPYC).", "PBEsol relaxation of a clean slab, 2 runs (64 atoms): 22 to 318 s each on 16 vCPUs (AMD EPYC).", "PBEsol single point of a clean slab, with the search for lower states, in the DFT code (64 atoms): 333 s on 16 vCPUs (AMD EPYC).", "PBEsol states of a free atom in the DFT code (1 atoms): 14 s on 8 vCPUs (AMD EPYC).", "PBEsol points that settle a minimum, and its search for lower states, in the DFT code (65 atoms): 213 s on 16 vCPUs (AMD EPYC).", "PBEsol points that settle a saddle, and its search for lower states, in the DFT code (65 atoms): 323 s on 16 vCPUs (Intel Xeon).", "RPBE relaxation of a bulk metal in the DFT code (1 atoms): 8 s on 8 vCPUs (AMD EPYC).", "RPBE relaxation of a clean slab, 2 runs (64 atoms): 37 to 348 s each on 16 vCPUs (AMD EPYC).", "RPBE single point of a clean slab, with the search for lower states, in the DFT code (64 atoms): 356 s on 16 vCPUs (AMD EPYC).", "RPBE states of a free atom in the DFT code (1 atoms): 16 s on 8 vCPUs (AMD EPYC).", "RPBE points that settle a minimum, and its search for lower states, in the DFT code (65 atoms): 283 s on 16 vCPUs (AMD EPYC).", "RPBE points that settle a saddle, and its search for lower states, in the DFT code (65 atoms): 1,152 s on 16 vCPUs (Intel Xeon)."]}